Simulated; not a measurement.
{"formula": "Ga8As7N", "space_group": "F-43m", "property": "surface energy and work function", "of": {"face": "(1 0 0)", "terminations": ["2 Ga, with As3N at 1.22 Å beneath it as cut", "2 Ga, with 4 As at 1.37 Å beneath it as cut"]}, "method": {"name": "r²SCAN on a slab", "program": "dft", "known_error": "In our r²SCAN tests, work functions were 0.2 eV too low on average and up to 0.7 (37 faces of 16 crystals), and five elements' mean surface energies within 21% of measurement; compounds' are untested."}, "notes": ["The surface stress is rough: in our test on one face of a metal, it went from 0.8 to 1.9 N/m with the mesh and the thickness.", "The cut parts a slightly buckled plane of atoms, and a face that ends in the whole plane can have very different values.", "The cut breaks 13.1 Ga–As (2.39 to 2.49 Å) bonds per nm², for the two new faces together.", "The slab's two sides differ, so its energy and stress are their means, and any pair of numbers is in the order of the terminations.", "The slab is bare and stoichiometric. A learned potential (PET-OMat) chose its cut and starting positions, from which r²SCAN relaxed it, with its middle held. A reconstruction may have been missed, and no other thickness was tried."], "caution": "Some of these results are doubtful; see the notes after them.", "structure": {"cell": {"a": 11.057}, "sites": [["Ga", "16e", 0.1259, 0.1259, 0.1259], ["Ga", "16e", 0.6107, 0.6107, 0.6107], ["As", "4a", 0, 0, 0], ["As", "24g", 0.501, 0.25, 0.25], ["N", "4b", 0.5, 0.5, 0.5]], "relaxed_in": "r²SCAN", "starting_structure": "an ordered model of a disordered alloy, made by putting other elements into a structure from the Materials Project or the Crystallography Open Database and relaxing it with the learned potential PET-OMat", "slab": {"atoms": 32, "thickness_A": 11.1, "surface_cell": {"a": 7.82, "b": 7.82, "gamma": 90.0}}}, "values": {"mean_surface_energy_J_per_m2": 0.98, "work_function_eV": null, "mean_tensile_surface_stress_averaged_over_directions_N_per_m": 0.3, "outer_atoms_move_out_from_slab_middle_A": [{"Ga": {"least": -1.39, "greatest": 0.09}}, {"Ga": -0.99}]}, "ground_state": {"method": "r²SCAN", "program": "dft", "energy_above_hull_meV_per_atom": 135, "magnetic_order": "none"}, "notes_on_the_results": {"notes": ["The crystal has next to no gap, but the slab has one of 0.77 eV, and its Fermi level is taken at the middle of that. So its levels are unreliable, and aren't given as values.", "Relaxing forms new As–As bonds of 2.56 Å.", "It moves Ga atoms by up to 1.4 Å, so the values are of a face that has rearranged, and may no longer end as it was cut.", "Another cut of this face gives 0.97 J/m², as the mean of its two sides.", "The remaining notes are on the crystal's structure and ground state.", "The ground state's bands, in r²SCAN, touch or overlap only slightly, and that functional can close a real gap."]}, "run_times": {"this_property": ["The learned potential PET-OMat, first guess at the structure, which DFT may not use (16 atoms): 12 s on 4 vCPUs (AMD EPYC).", "The learned potential PET-OMat, screening and relaxations of candidate slabs, 3 runs (at most 112 atoms): from 79 s (1 face) to 2.6 min (7 faces) on 16 vCPUs (AMD EPYC), summing to 5.7 min.", "r²SCAN relaxation in a fixed cell, 5 runs (cell with vacuum): from 33 s (32 atoms, 25 k-points, 6 steps) to 3.3 min (64 atoms, 15 k-points, 8 steps) on 16 vCPUs (AMD EPYC), summing to 8.6 min.", "r²SCAN single point, 8 runs: from 26 s (32 atoms, 49 k-points, cell with vacuum) to 2.5 min (32 atoms, 308 k-points) on 16 vCPUs (AMD EPYC), summing to 11 min.", "r²SCAN single point (16 atoms, 539 k-points): 2.8 min on 4 vCPUs (AMD EPYC).", "r²SCAN single point with band energies, 3 runs (cell with vacuum): from 77 s (32 atoms, 49 k-points, bands at 16 k-points) to 1.8 min (32 atoms, 49 k-points, bands at 20 k-points) on 16 vCPUs (AMD EPYC), summing to 5.0 min.", "Together these used 8.3 vCPU-hours.", "These runs were for 5 cuts of its faces together."]}}